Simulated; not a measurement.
{"formula": "CsNpO4", "space_group": "P4/mmm", "property": "orbital make-up of the electronic states", "method": {"name": "r²SCAN, with Löwdin's projections of the states", "program": "our DFT code", "known_error": "In our tests on 61 crystals, our DFT code and VASP agreed within 0.05 eV on a centre and 1 point on a share nine times in ten, but another choice of orbitals often changes a share by 10 to 60% of itself, and typically moves a centre by 0.1 eV, or by 0.3 for an early metal's d and 0.7 for a metal's p."}, "notes": ["Our DFT code projects the states on free atoms' orbitals, made orthogonal by Löwdin's method, and our own script averages over energy, so counts and shares are approximate.", "A shell's centre is the mean energy of the middle 80% of its filled states, over all its element's atoms, and its marks are the means around their 10% and 90% points. Its count includes its share of the bonds, so a formally empty shell has one too.", "What a shell has below the lowest energy that is counted, as in the 2s bands of N, O and F, is left out, so its count can be short.", "Energies are from the valence-band top, and states are counted down to −12 eV, or −17 for Cs 5p. A shell may have gaps between its marks, so its centre is a mean and needn't be a level. Weight in a distant band can pull a mark far out, and the centre too.", "In reality the 5f states of Np are much changed by spin–orbit coupling and by correlation, which are left out, so their figures are only a rough guide.", "The shares of the highest filled and the lowest empty state are means over any states that are degenerate with them. Those within 0.3 eV can differ, since a flatter band nearby can outweigh that state.", "The rest of the states lies in shells that aren't named, such as most elements' outer s, or in no orbital, as between the atoms. Most metals' empty p shells aren't projected on, so their neighbours' counts and shares take in part of that weight.", "The empty d shell of Cs isn't projected on, so the other atoms' shares take in part of that weight.", "The d shell of Np is wide enough to take in part of the neighbours' states, so its weight in the filled states can be too high.", "These states are calculated without spin–orbit coupling, which would split Cs 5p.", "The remaining notes are on the crystal's structure and ground state.", "Where empty 5f levels set the gap, that in r²SCAN can be far narrower than a hybrid functional's, and we haven't tested it against measurement.", "With spin–orbit coupling a gap in r²SCAN is usually too narrow, so it needn't be nearer the real one than the gap without."], "values": {"filled_shells": {"Cs 5p": {"electrons_per_atom": 5.9, "centre_eV": -7.05, "lower_mark_eV": -7.4, "upper_mark_eV": -6.4}, "Np 6d": {"electrons_per_atom": 1.7, "centre_eV": -3.63, "lower_mark_eV": -4.8, "upper_mark_eV": -2.5}, "Np 5f": {"electrons_per_atom": 3.5, "centre_eV": -2.39, "lower_mark_eV": -3.5, "upper_mark_eV": -0.8}, "O 2p": {"electrons_per_atom": 4.4, "centre_eV": -2.51, "lower_mark_eV": -4.1, "upper_mark_eV": -0.7}}, "shares_within_0.3_eV_of_the_valence_band_top_percent": {"O 2p": 74, "Np 5f": 17, "the rest": 8}, "shares_within_0.3_eV_of_the_conduction_band_bottom_percent": {"Np 5f": 99, "O 2p": 1}, "shares_of_the_highest_filled_state_percent": {"O 2p": 71, "Np 5f": 20, "the rest": 9}, "shares_of_the_lowest_empty_state_percent": {"Np 5f": 100}}, "structure": {"cell": {"a": 4.209, "c": 6.45}, "sites": [["Cs", "1a", 0, 0, 0], ["Np", "1d", 0.5, 0.5, 0.5], ["O", "2e", 0, 0.5, 0.5], ["O", "2h", 0.5, 0.5, 0.217]], "relaxed_in": "r²SCAN", "starting_structure": "a calculated one from the Alexandria database"}, "ground_state": {"method": "r²SCAN", "program": "our DFT code", "energy_above_hull_meV_per_atom": 26, "magnetic_order": "none"}, "notes_on_the_results": {"notes": ["The highest energy at which Cs 5p holds most of the states is −6.62 eV, and the next band begins 1.85 eV above that.", "The remaining notes are on the crystal's structure and ground state.", "The crystal lies 26 meV per atom above another structure of this formula, one built by analogy with a form of BaNpO₄, in space group P2_1/c."]}, "run_times": {"this_property": ["Our DFT code, r²SCAN single point with density of states (6 atoms, 144 k-points, 1,521-point k-mesh for the density of states): 26 s on 4 vCPUs (Intel Xeon)."]}}